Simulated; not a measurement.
{"formula": "Ca2Ir3PdSn4", "space_group": "P-4m2", "property": "plasma frequency and Fermi velocity", "method": {"name": "r²SCAN", "program": "The DFT code and BoltzTraP2 26.3.1", "known_error": "In our tests on 28 metals, its plasma frequencies missed the measured ones by 13% in the median and were mostly too high, most of all in the magnets Fe and FeSn, at 1.7 and 2.6 times the measured."}, "notes": ["BoltzTraP2 interpolated the bands from 252 irreducible k-points. The sums over the Fermi surface are at 300 K, without spin–orbit coupling. The plasma frequency is Drude's, unscreened. All electrons are taken to have one mean free path λ, which isn't calculated. Correlations that make electrons heavier are left out."], "values": {"plasma_frequency_eV": 3.66, "rms_fermi_velocity_1e5_m_per_s": 3.99, "resistivity_times_mean_free_path_1e-16_ohm_m2": 15.9, "lowest_plasma_frequency_eV": 2.3, "highest_plasma_frequency_eV": 4.18, "resistivity_times_mean_free_path_along_best_axis_1e-16_ohm_m2": 12.5, "resistivity_times_mean_free_path_along_worst_axis_1e-16_ohm_m2": 34.7}, "structure": {"cell": {"a": 4.463, "c": 10.887}, "sites": [["Ca", "2g", 0, 0.5, 0.2475], ["Ir", "1a", 0, 0, 0], ["Ir", "2g", 0, 0.5, 0.6325], ["Pd", "1b", 0.5, 0.5, 0], ["Sn", "1c", 0.5, 0.5, 0.5], ["Sn", "1d", 0, 0, 0.5], ["Sn", "2g", 0, 0.5, 0.8701]], "relaxed_in": "r²SCAN", "starting_structure": "a calculated one from the Alexandria database"}, "ground_state": {"method": "r²SCAN", "program": "dft", "energy_above_hull_meV_per_atom": 40, "magnetic_order": "none"}, "notes_on_the_results": {"notes": ["The plasma frequency is 4.18 eV in the ab plane and 2.30 along c, with a root mean square of 3.66. On their own k-mesh, these sums have 0.70 states per eV and atom at the Fermi level.", "The resistivity times λ is 12.5 × 10⁻¹⁶ Ω m² in the ab plane and 34.7 along c, with a harmonic mean of 15.9."]}, "run_times": {"this_property": ["r²SCAN single point with band energies (10 atoms, 196 k-points, bands at 50 k-points): 33 s on 4 vCPUs (AMD EPYC).", "r²SCAN single point with band energies, 4 runs (10 atoms, 196 k-points): from 16 s (bands at 105 k-points) to 42 s (bands at 320 k-points) on 16 vCPUs (AMD EPYC), summing to 1.8 min.", "BoltzTraP2, band interpolation and Boltzmann transport, 3 runs (10 atoms): from 4 s (8 bands, 50 irreducible k-points) to 5 s (9 bands, 252 irreducible k-points) on 4 vCPUs (AMD EPYC), summing to 14 s.", "Together these used 32 vCPU-minutes."]}}